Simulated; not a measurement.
{"series": "On GaF₃(01-12) at its fivefold site, one Ga atom takes one Me₂amd after another", "what_changes": "their number", "about": "These values are gathered from the members' own records, and the series may have further members that aren't given here. A pair of members is compared in the methods that have both. The methods disagree on it if two put it in opposite orders, each by more than any stated margin, and it's otherwise too close to tell if one is within that margin. Signs are counted likewise. A percentage is null where the mean size is within the margin. Agreement between methods doesn't show that they're right.", "quantities": [{"quantity": "the energy to take up the last ligand from its acid, in eV", "methods_and_checks": ["A model of a step in thermal atomic layer etching. Materials and reagents are varied systematically, so this pair needn't be a known or workable etch. Each value is the energy of its equation's right side less the left, so a large positive one is a very unfavourable step. What isn't in square brackets is a gas. Each gas is the one written molecule, though some would condense or form dimers, as those of Al and Ga do strongly. Plane-wave PAW DFT, with no zero-point terms. Learned potentials proposed the structures, r²SCAN+rVV10 converged them, and any other method is a single point on those. RPBE has no dispersion term, so can put a state that dispersion binds, as it does a large adsorbed molecule, far too high. This sort missed our check against the temperatures at which chlorosilanes and TiCl₄ begin to etch fluoride powders, which tests only an order. Over 17 cases, the energy of an atom's whole removal from one flat face in r²SCAN+rVV10 put 28 of 38 like pairs (74%) in the measured order, where the mark was 75% and chance gives 50%. Those cases rest on seven slabs, and no other ligand or sort of surface was tested. With two or more ligands on the atom, one search alone can miss a far lower form. "], "members": [{"member": "1", "note": "[surface] + H(Me₂amd) → [Ga with 1 Me₂amd] + HF. Me₂amd is N,N'-dimethylacetamidinate.", "r²SCAN+rVV10": -1.57, "HSE06-D3(BJ)": -1.48, "rev-vdW-DF2": -1.42, "RPBE": -0.29, "ωB97M-V": -1.61}, {"member": "2", "note": "[Ga with 1 Me₂amd] + H(Me₂amd) → [Ga with 2 Me₂amd] + HF. Me₂amd is N,N'-dimethylacetamidinate. By a learned potential, the surface with 2 Me₂amd on its Ga atom and 2 F fewer is metastable by about 2.9 eV.", "r²SCAN+rVV10": 0.59, "HSE06-D3(BJ)": 0.81, "rev-vdW-DF2": 0.66, "ωB97M-V": 0.48}, {"member": "3", "note": "[Ga with 2 Me₂amd] + H(Me₂amd) → [Ga with 3 Me₂amd] + HF. With 3 Me₂amd, the Ga atom has moved 2.2 Å from its site, and is already partly removed. Me₂amd is N,N'-dimethylacetamidinate. By a learned potential, the surface with 3 Me₂amd on its Ga atom and 3 F fewer is metastable by about 3.5 eV.", "r²SCAN+rVV10": 0.8, "HSE06-D3(BJ)": 0.56, "rev-vdW-DF2": 0.53, "ωB97M-V": 0.72}]}, {"quantity": "the energy for the atom to leave with its ligands, in eV", "methods_and_checks": ["A model of a step in thermal atomic layer etching. Materials and reagents are varied systematically, so this pair needn't be a known or workable etch. Each value is the energy of its equation's right side less the left, so a large positive one is a very unfavourable step. What isn't in square brackets is a gas. Each gas is the one written molecule, though some would condense or form dimers, as those of Al and Ga do strongly. Plane-wave PAW DFT, with no zero-point terms. Learned potentials proposed the structures, r²SCAN+rVV10 converged them, and any other method is a single point on those. RPBE has no dispersion term, so can put a state that dispersion binds, as it does a large adsorbed molecule, far too high. This sort missed our check against the temperatures at which chlorosilanes and TiCl₄ begin to etch fluoride powders, which tests only an order. Over 17 cases, the energy of an atom's whole removal from one flat face in r²SCAN+rVV10 put 28 of 38 like pairs (74%) in the measured order, where the mark was 75% and chance gives 50%. Those cases rest on seven slabs, and no other ligand or sort of surface was tested. With two or more ligands on the atom, one search alone can miss a far lower form. "], "members": [{"member": "1", "note": "[Ga with 1 Me₂amd] → [vacancy] + GaF₂(Me₂amd). In r²SCAN+rVV10 the vacancy can heal by 1.1 eV.", "r²SCAN+rVV10": 5.58, "HSE06-D3(BJ)": 4.94, "rev-vdW-DF2": 4.48, "RPBE": 2.07, "ωB97M-V": 5.44}, {"member": "2", "note": "[Ga with 2 Me₂amd] → [vacancy] + GaF(Me₂amd)₂. By a learned potential, the surface with 2 Me₂amd on its Ga atom and 2 F fewer is metastable by about 2.9 eV. In r²SCAN+rVV10 the vacancy can heal by 1.1 eV.", "r²SCAN+rVV10": 5.25, "HSE06-D3(BJ)": 4.36, "rev-vdW-DF2": 4.09, "ωB97M-V": 5.23}, {"member": "3", "note": "[Ga with 3 Me₂amd] → [vacancy] + Ga(Me₂amd)₃. With 3 Me₂amd, the Ga atom has moved 2.2 Å from its site, and is already partly removed. By a learned potential, the surface with 3 Me₂amd on its Ga atom and 3 F fewer is metastable by about 3.5 eV. In r²SCAN+rVV10 the vacancy can heal by 1.1 eV.", "r²SCAN+rVV10": 5.01, "HSE06-D3(BJ)": 4.3, "rev-vdW-DF2": 4.07, "RPBE": 0.16, "ωB97M-V": 5.06}]}, {"quantity": "the energy of the whole removal from this site, in eV", "methods_and_checks": ["A model of a step in thermal atomic layer etching. Materials and reagents are varied systematically, so this pair needn't be a known or workable etch. Each value is the energy of its equation's right side less the left, so a large positive one is a very unfavourable step. What isn't in square brackets is a gas. Each gas is the one written molecule, though some would condense or form dimers, as those of Al and Ga do strongly. Plane-wave PAW DFT, with no zero-point terms. Learned potentials proposed the structures, r²SCAN+rVV10 converged them, and any other method is a single point on those. RPBE has no dispersion term, so can put a state that dispersion binds, as it does a large adsorbed molecule, far too high. This sort missed our check against the temperatures at which chlorosilanes and TiCl₄ begin to etch fluoride powders, which tests only an order. Over 17 cases, the energy of an atom's whole removal from one flat face in r²SCAN+rVV10 put 28 of 38 like pairs (74%) in the measured order, where the mark was 75% and chance gives 50%. Those cases rest on seven slabs, and no other ligand or sort of surface was tested. With two or more ligands on the atom, one search alone can miss a far lower form. "], "members": [{"member": "1", "note": "[surface] + H(Me₂amd) → [vacancy] + GaF₂(Me₂amd) + HF. In r²SCAN+rVV10 the vacancy can heal by 1.1 eV.", "r²SCAN+rVV10": 4.02, "HSE06-D3(BJ)": 3.46, "rev-vdW-DF2": 3.06, "RPBE": 1.77, "ωB97M-V": 3.82}, {"member": "2", "note": "[surface] + 2 H(Me₂amd) → [vacancy] + GaF(Me₂amd)₂ + 2 HF. In r²SCAN+rVV10 the vacancy can heal by 1.1 eV.", "r²SCAN+rVV10": 4.28, "HSE06-D3(BJ)": 3.69, "rev-vdW-DF2": 3.33, "RPBE": 2.25, "ωB97M-V": 4.1}, {"member": "3", "note": "[surface] + 3 H(Me₂amd) → [vacancy] + Ga(Me₂amd)₃ + 3 HF. In r²SCAN+rVV10 the vacancy can heal by 1.1 eV.", "r²SCAN+rVV10": 4.83, "HSE06-D3(BJ)": 4.19, "rev-vdW-DF2": 3.84, "RPBE": 3.1, "ωB97M-V": 4.66}], "agreement": {"margin": 0.03, "all methods but RPBE": {"on_each_member's_sign": {"agree": 3, "disagree": 0}, "on_each_pair's_order": {"agree": 3, "disagree": 0}}, "all methods": {"on_each_member's_sign": {"agree": 3, "disagree": 0}, "on_each_pair's_order": {"agree": 3, "disagree": 0}}, "HSE06-D3(BJ) against r²SCAN+rVV10": {"on_each_member's_sign": {"agree": 3, "disagree": 0}, "on_each_pair's_order": {"agree": 3, "disagree": 0}, "mean_difference": -0.597, "mean_absolute_difference_as_percent_of_the_mean_size": 13.6, "mean_absolute_difference_in_changes_between_members_as_percent_of_their_mean_size": 9.9}, "rev-vdW-DF2 against r²SCAN+rVV10": {"on_each_member's_sign": {"agree": 3, "disagree": 0}, "on_each_pair's_order": {"agree": 3, "disagree": 0}, "mean_difference": -0.967, "mean_absolute_difference_as_percent_of_the_mean_size": 22.1, "mean_absolute_difference_in_changes_between_members_as_percent_of_their_mean_size": 4.9}, "ωB97M-V against r²SCAN+rVV10": {"on_each_member's_sign": {"agree": 3, "disagree": 0}, "on_each_pair's_order": {"agree": 3, "disagree": 0}, "mean_difference": -0.183, "mean_absolute_difference_as_percent_of_the_mean_size": 4.2, "mean_absolute_difference_in_changes_between_members_as_percent_of_their_mean_size": 3.7}, "RPBE against r²SCAN+rVV10": {"on_each_member's_sign": {"agree": 3, "disagree": 0}, "on_each_pair's_order": {"agree": 3, "disagree": 0}, "mean_difference": -2.0, "mean_absolute_difference_as_percent_of_the_mean_size": 45.8, "mean_absolute_difference_in_changes_between_members_as_percent_of_their_mean_size": 64.2}}}, {"quantity": "the energy of the whole removal from the bulk crystal, in eV", "methods_and_checks": ["A model of a step in thermal atomic layer etching. Materials and reagents are varied systematically, so this pair needn't be a known or workable etch. Each value is the energy of its equation's right side less the left, so a large positive one is a very unfavourable step. What isn't in square brackets is a gas. Each gas is the one written molecule, though some would condense or form dimers, as those of Al and Ga do strongly. Plane-wave PAW DFT, with no zero-point terms. Learned potentials proposed the structures, r²SCAN+rVV10 converged them, and any other method is a single point on those. RPBE has no dispersion term, so can put a state that dispersion binds, as it does a large adsorbed molecule, far too high. This sort missed our check against the temperatures at which chlorosilanes and TiCl₄ begin to etch fluoride powders, which tests only an order. Over 17 cases, the energy of an atom's whole removal from one flat face in r²SCAN+rVV10 put 28 of 38 like pairs (74%) in the measured order, where the mark was 75% and chance gives 50%. Those cases rest on seven slabs, and no other ligand or sort of surface was tested. With two or more ligands on the atom, one search alone can miss a far lower form. "], "members": [{"member": "1", "note": "[Ga's share of the crystal] + H(Me₂amd) → GaF₂(Me₂amd) + HF.", "r²SCAN+rVV10": 2.19, "HSE06-D3(BJ)": 1.76, "rev-vdW-DF2": 1.54, "RPBE": 0.63, "ωB97M-V": 2.03}, {"member": "2", "note": "[Ga's share of the crystal] + 2 H(Me₂amd) → GaF(Me₂amd)₂ + 2 HF.", "r²SCAN+rVV10": 2.45, "HSE06-D3(BJ)": 1.98, "rev-vdW-DF2": 1.81, "RPBE": 1.11, "ωB97M-V": 2.3}, {"member": "3", "note": "[Ga's share of the crystal] + 3 H(Me₂amd) → Ga(Me₂amd)₃ + 3 HF.", "r²SCAN+rVV10": 3.0, "HSE06-D3(BJ)": 2.49, "RPBE": 1.96, "ωB97M-V": 2.86}]}]}